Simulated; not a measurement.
{"formula": "C10H22N4S2", "space_group": "P2_1/c", "property": "relaxed structure and formation energy", "method": {"name": "r²SCAN+rVV10", "program": "dft", "known_error": "On molecular and organic crystals with hydrogen in our tests, none with a Hubbard U, it put 14 formation energies 0.1 eV per atom below their measured enthalpies, and made volumes 5% too small, on average. Its competing phases and elements may have used any of our builds. Put on one zero, their energies agreed within 0.13 meV per atom in nine of ten, but about one magnetic run in fifty ended in another state."}, "notes": ["A learned potential took the relaxation's first steps, and DFT finished it. No distortion of lower symmetry was looked for, except any that an order of spins or orbitals brings, so the crystal may be unstable against one.", "The hull is built from a list of measured and predicted phases of these elements, in the same method. Most of those were relaxed by a learned potential and then loosely by DFT, which in a few left the potential's cell as it was.", "The formation energy leaves out zero-point energy, which matters with so much hydrogen, and in our tests those of compounds rich in N–H bonds lay 0.06 to 0.19 eV per atom below their measured enthalpies.", "The cohesive energy is relative to free atoms, and not to free molecules.", "An organic compound can lie far above the hull and still keep, since its bonds change only over high barriers.", "The groups are judged by their atoms' distances, and leave out bonds to metals.", "A label such as C1 counts that element's sites, in the structure's order.", "The formation energy is relative to graphite, H₂ molecules, N₂ molecules and orthorhombic S₈.", "Our list of phases has no other structure of this formula, so none was compared.", "In a crystal of molecules, the gap in r²SCAN+rVV10 was typically 35 to 45% narrower than by G₀W₀ in our tests."], "structure": {"cell": {"a": 8.553, "b": 7.137, "c": 11.957, "beta": 104.68}, "sites": [["C", "4e", 0.0242, 0.0786, 0.0443], ["C", "4e", 0.0608, 0.237, 0.4934], ["C", "4e", 0.2219, 0.0537, 0.3895], ["C", "4e", 0.279, 0.5897, 0.233], ["C", "4e", 0.3565, 0.2853, 0.532], ["H", "4e", 0.0413, 0.695, 0.0771], ["H", "4e", 0.0748, 0.609, 0.4157], ["H", "4e", 0.0842, 0.1291, 0.5601], ["H", "4e", 0.1081, 0.0209, 0.3274], ["H", "4e", 0.1257, 0.0337, 0.1149], ["H", "4e", 0.1903, 0.1623, 0.8768], ["H", "4e", 0.2509, 0.5527, 0.9573], ["H", "4e", 0.3193, 0.064, 0.3463], ["H", "4e", 0.3482, 0.0729, 0.0632], ["H", "4e", 0.3732, 0.1868, 0.6036], ["H", "4e", 0.4569, 0.2254, 0.9917], ["N", "4e", 0.198, 0.0213, 0.7655], ["N", "4e", 0.2053, 0.2378, 0.444], ["S", "4e", 0.3856, 0.7423, 0.1839]], "relaxed_in": "r²SCAN+rVV10", "before_relaxation": {"source": "a measured one from the Crystallography Open Database", "space_group": "P2_1/c", "cell": {"a": 8.721, "b": 7.249, "c": 12.112, "beta": 105.61}, "sites": [["C", "4e", 0.0285, 0.0759, 0.0451], ["C", "4e", 0.0662, 0.2415, 0.4956], ["C", "4e", 0.2209, 0.0658, 0.3882], ["C", "4e", 0.2802, 0.5973, 0.2335], ["C", "4e", 0.3593, 0.2856, 0.5355], ["H", "4e", 0.032, 0.6995, 0.0722], ["H", "4e", 0.049, 0.6015, 0.4187], ["H", "4e", 0.0922, 0.1379, 0.5596], ["H", "4e", 0.1116, 0.0405, 0.3262], ["H", "4e", 0.1286, 0.0275, 0.1091], ["H", "4e", 0.194, 0.1551, 0.8842], ["H", "4e", 0.2435, 0.5401, 0.9508], ["H", "4e", 0.3157, 0.0796, 0.3496], ["H", "4e", 0.3493, 0.0827, 0.0707], ["H", "4e", 0.379, 0.1847, 0.6011], ["H", "4e", 0.4541, 0.2155, 0.9962], ["N", "4e", 0.2036, 0.0061, 0.7717], ["N", "4e", 0.2075, 0.2449, 0.4465], ["S", "4e", 0.3812, 0.7395, 0.1757]]}}, "values": {"formation_energy_eV_per_atom": -0.129, "energy_above_hull_meV_per_atom": 140, "cohesive_energy_eV_per_atom": 4.18, "band_gap_eV": 5.09, "gap_is_direct": true, "least_direct_gap_eV": 5.09, "density_g_per_cm3": 1.23, "volume_Å3_per_atom": 9.29, "magnetic_order": "none", "covalent_groups_of_non_metals_per_formula_unit": {"C8H22N2": 1, "CNS": 2}, "dimensions_of_bonding": 0, "is_polar": false, "nearest_neighbours_Å": {"H–N": 1.06, "C–H": 1.09, "C–N": 1.18, "C–S": 1.62}, "neighbours": {"C1": "2 H at 1.09 and 1.10 Å (106° apart) and 2 C at 1.52 and 1.53 Å (C–C–C 114°)", "C2": "2 H at 1.09 Å (109° apart), 1 N at 1.50 Å and 1 C at 1.52 Å (N–C–C 115°)", "C3 and C5": "3 H at 1.09 Å and 1 N at 1.48 to 1.49 Å", "C4": "1 N at 1.18 Å and 1 S at 1.62 Å (N–C–S 178°)", "H1, H2, H3, H4, H5, H7, H8, H9, H10 and H11": "1 C at 1.09 to 1.10 Å", "H6": "1 N at 1.06 Å, facing 1 N at 1.68 Å (N–H···N 169°)", "N1": "1 C at 1.18 Å", "N2": "1 H at 1.06 Å and 3 C (1 at 1.48, 1 at 1.49 and 1 at 1.50 Å)", "S": "1 C at 1.62 Å"}, "lowest_mixture_of_other_formulas": [{"formula": "(NH4)2S", "space_group": "Fm-3m", "share_of_atoms": 0.579, "formation_energy_eV_per_atom": -0.377, "structure_is_from": "OQMD"}, {"formula": "C", "share_of_atoms": 0.224}, {"formula": "CH4", "space_group": "I-43m", "share_of_atoms": 0.197, "formation_energy_eV_per_atom": -0.258, "structure_is_from": "the Materials Project"}], "energy_above_that_mixture_meV_per_atom": 140}, "measured": ["Measured at 123 K: a = 8.721 Å, b = 7.249 Å, c = 12.112 Å and β = 105.61° (Wolstenholme et al., Crystal Growth & Design, 2009; COD 4508941). The relaxed volume is 4.3% smaller. In the measured cell, the relaxed fractional coordinates put every atom but H within 0.14 Å of its measured place, and every H within 0.25 Å. A measured place of H is often rough, above all where it was found with X-rays, which hardly see H and put it too near the atom that it is bonded to."], "notes_on_the_results": {"notes": ["The strongest bonds, judged by their lengths, form separate C₈H₂₂N₂ and SCN groups, and the shortest contact between those is H–N at 1.68 Å. Between atoms other than H it is N–N at 2.73 Å.", "No moments survive from a start with parallel spins.", "The band gap is direct, at a point near k = (0.13, 0, 0.16). The valence bands are as high at Γ, to within 0.01 eV. Here k is in the reciprocal axes of the conventional cell."]}, "run_times": {"relaxation_and_ground_state": ["The learned potential PET-MAD, first guess at the structure, which DFT may not use (76 atoms): 31 s on 4 vCPUs (AMD EPYC).", "r²SCAN+rVV10 single point (76 atoms, 12 k-points, spin-polarised): 13 s on 16 vCPUs (AMD EPYC).", "r²SCAN+rVV10 relaxation, 2 runs (76 atoms): 17 s (60 k-points, 2 steps) and 32 s (12 k-points, 14 steps) on 16 vCPUs (AMD EPYC).", "r²SCAN+rVV10 single point with band energies, 4 runs (76 atoms, 18 k-points): from 10 s (bands at 11 k-points) to 27 s (bands at 60 k-points) on 16 vCPUs (AMD EPYC), summing to 61 s.", "Together these used 35 vCPU-minutes."]}}